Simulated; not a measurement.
{"formula": "Mg2Ir5SnSi2", "space_group": "P4/mbm", "property": "orbital make-up of the electronic states", "method": {"name": "r²SCAN, with Löwdin's projections of the states", "program": "our DFT code", "known_error": "In our tests on 61 crystals, our DFT code and VASP agreed within 0.05 eV on a centre and 1 point on a share nine times in ten, but another choice of orbitals often changes a share by 10 to 60% of itself, and typically moves a centre by 0.1 eV, or by 0.3 for an early metal's d and 0.7 for a metal's p."}, "notes": ["Our DFT code projects the states on free atoms' orbitals, made orthogonal by Löwdin's method, and our own script averages over energy, so counts and shares are approximate.", "A shell's centre is the mean energy of the middle 80% of its filled states, over all its element's atoms, and its marks are the means around their 10% and 90% points. Its count includes its share of the bonds, so a formally empty shell has one too.", "Energies are from the Fermi level, and states are counted down to −12 eV, or −17 for Sn 5s, Sn 5p and Si 3p. A shell may have gaps between its marks, so its centre is a mean and needn't be a level. Weight in a distant band can pull a mark far out, and the centre too.", "Densities of states are of both spins, and are converged to about 5%, except beside narrow peaks and in dips. Those at the Fermi level are averaged over about 0.1 eV, so beside a steep edge they take in its tail.", "The rest of the states lies in shells that aren't named, such as most elements' outer s, or in no orbital, as between the atoms. Most metals' empty p shells aren't projected on, so their neighbours' counts and shares take in part of that weight.", "These states are calculated without spin–orbit coupling, which would split Ir 5d and Sn 5p."], "values": {"filled_shells": {"Ir 5d": {"electrons_per_atom": 8.3, "centre_eV": -3.05, "lower_mark_eV": -5.9, "upper_mark_eV": -1.0}, "Sn 5s": {"electrons_per_atom": 1.4, "centre_eV": -8.71, "lower_mark_eV": -10.8, "upper_mark_eV": -4.4}, "Sn 5p": {"electrons_per_atom": 2.8, "centre_eV": -4.41, "lower_mark_eV": -7.6, "upper_mark_eV": -1.2}, "Si 3p": {"electrons_per_atom": 2.9, "centre_eV": -5.29, "lower_mark_eV": -7.6, "upper_mark_eV": -1.9}}, "states_at_the_fermi_level_per_eV_per_atom": 0.24, "mean_states_per_eV_per_atom_in_ranges_from_the_fermi_level": {"−1.5 to 0 eV": 0.63, "−0.3 to 0 eV": 0.23, "0 to 0.3 eV": 0.26, "0 to 1.5 eV": 0.27}, "shares_at_the_fermi_level_percent": {"Ir 5d": 53, "Sn 5p": 10, "Si 3p": 9, "Sn 5s": 2, "the rest": 27}, "states_at_the_fermi_level_per_eV_per_atom_of_its_element": {"Ir 5d": 0.26, "Sn 5s": 0.039, "Sn 5p": 0.23, "Si 3p": 0.11}}, "structure": {"cell": {"a": 9.451, "c": 3.461}, "sites": [["Mg", "4g", 0.1722, 0.6722, 0], ["Ir", "2c", 0, 0.5, 0.5], ["Ir", "8j", 0.074, 0.2109, 0.5], ["Sn", "2a", 0, 0, 0], ["Si", "4g", 0.3735, 0.8735, 0]], "relaxed_in": "r²SCAN", "starting_structure": "a calculated one from the Alexandria database"}, "ground_state": {"method": "r²SCAN", "program": "our DFT code", "energy_above_hull_meV_per_atom": 37, "magnetic_order": "none"}, "notes_on_the_results": {"notes": ["Within 1.5 eV of the Fermi level the density of states, per eV and atom and averaged over about 0.1 eV, is highest (1.34) at the lower end of that range. Within 1.5 eV of the Fermi level it is lowest (0.19) at +0.50 eV."]}, "run_times": {"this_property": ["Our DFT code, r²SCAN single point with density of states (20 atoms, 160 k-points, 931-point k-mesh for the density of states): 74 s on 16 vCPUs (Intel Xeon)."]}}